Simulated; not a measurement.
{"formula": "HoAu3", "space_group": "Pmmn", "property": "relaxed structure and ground state", "method": {"name": "PBE", "program": "VASP 6.6.1", "in_general": "The crystal is relaxed with density functional theory in VASP, a plane-wave PAW code, using PBE, a GGA functional, with spin. DFT starts from a learned potential's guess (PET-MAD or PET-OMat) where that lies near the starting structure, and from the starting structure too where the guess goes far. A few collinear magnetic orders are tried wherever a moment survives, and the relaxation keeps the starting symmetry unless such an order lowers it. All this is at 0 K, for perfectly ordered crystals, without zero-point energy, spin–orbit coupling, a Hubbard U or long-range dispersion forces. VASP gives the energies, forces and stresses, and our own optimiser moves the atoms and the cell, with the stress corrected for the finite cutoff.", "caveats": ["Holding 4f in the core can leave false steps in formation energy against La and Lu, which keep it in the valence. We haven't measured them in PBE. A frozen 4f shell overstates the lanthanides' contraction. In our r²SCAN tests against measured cells, insulators' volumes were typically 2% too large with Pr or Nd and 1 to 2% too small with Dy to Tm, against 0.5% too large with Y, La or Lu.", "Our PAW files hold the 4f electrons of Ho in the core, as those of a trivalent ion, so its 4f moments and levels are left out unless a method treats that shell by name."]}, "notes": ["Ho is calculated as trivalent, with its 4f electrons held in the core, so their moment and levels are left out.", "Holding 4f in the core can leave false steps in formation energy against La and Lu, which keep it in the valence. We haven't measured them in PBE. A frozen 4f shell overstates the lanthanides' contraction. In our r²SCAN tests against measured cells, insulators' volumes were typically 2% too large with Pr or Nd and 1 to 2% too small with Dy to Tm, against 0.5% too large with Y, La or Lu."], "values": {"volume_Å3_per_atom": 19.98, "density_g_per_cm3": 15.71, "formation_energy_eV_per_atom": -0.735, "band_gap_eV": 0.0, "magnetic_order_without_4f_moments": "none"}, "structure": {"origin_choice": 2, "cell": {"a": 5.037, "b": 6.178, "c": 5.136}, "sites": [["Ho", "2a", 0.25, 0.25, 0.1572], ["Au", "2b", 0.25, 0.75, 0.1662], ["Au", "4e", 0.25, -0.0065, 0.6629]], "relaxed_in": "PBE", "starting_structure": "a measured one from the Crystallography Open Database", "before_relaxation": {"space_group": "Pmmn", "origin_choice": 2, "cell": {"a": 4.966, "b": 6.06, "c": 5.086}, "sites": [["Ho", "2a", 0.25, 0.25, 0.155], ["Au", "2b", 0.25, 0.75, 0.155], ["Au", "4e", 0.25, 0, 0.655]]}}, "measured": ["Measured at an unlisted temperature: a = 4.966 Å, b = 6.060 Å and c = 5.086 Å (McMasters et al., Journal of the Less Common Metals, 1971; COD 1510499). The relaxed volume is 4.4% larger. In the measured cell, the relaxed fractional coordinates put every atom within 0.06 Å of its measured place."], "notes_on_the_results": {"notes": ["Relaxed HoAu₃: space group Pmmn, 8 atoms in the primitive cell, 19.98 Å³ per atom, 15.71 g/cm³", "Neighbours: Ho has 12 Au at 2.99 to 3.09 Å [anticuboctahedron]. Au1 has 8 Au (2 at 2.96, 2 at 2.99 and 4 at 3.10 Å) and 4 Ho (2 at 3.02 and 2 at 3.09 Å) [anticuboctahedron]. Au2 has 8 Au at 2.96 to 3.17 Å and 4 Ho (1 at 2.99, 1 at 3.04 and 2 at 3.08 Å) [anticuboctahedron].", "Formation energy: −0.735 eV per atom, from hcp Ho (space group P6_3/mmc) and fcc Au (space group Fm-3m).", "Magnetism: no moments. No lower state came from starting with parallel spins. Ho's 4f moment is left out, since its 4f electrons are held in the core.", "Band gap (PBE): none, so it is a metal. The density of states at the Fermi level, averaged over about 0.1 eV, is 0.35 per eV per atom."]}, "run_times": {"this_calculation": ["VASP, PBE single point, 4 runs (8 atoms): from 33 s (150 k-points, light settings) to 83 s (300 k-points) on 16 vCPUs (AMD EPYC), summing to 4.0 min.", "The learned potential PET-OMat, finite-difference Hessian to precondition DFT's relaxation, 2 runs (8 atoms): 8 to 10 s each on 4 vCPUs (AMD EPYC).", "VASP, PBE relaxation, 2 runs (8 atoms): 2.7 min (120 k-points, 3 steps) and 2.9 min (300 k-points, 2 steps) on 16 vCPUs.", "VASP, PBE single point with band energies (8 atoms, 300 k-points, bands at 148 k-points): 2.3 min on 16 vCPUs (Intel Xeon).", "Together these used 3.2 vCPU-hours."]}}